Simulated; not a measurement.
{"formula": "LiHF2", "space_group": "R-3m", "property": "band gap", "method": {"name": "HSE06, without phonons or spin–orbit coupling, but for the values that name the coupling", "program": "dft"}, "notes": ["Coordinates of k are in the reciprocal axes of the conventional cell."], "structure": {"cell": {"a": 2.959, "c": 13.106}, "sites": [["Li", "3a", 0, 0, 0], ["H", "3b", 0, 0, 0.5], ["F", "6c", 0, 0, 0.4134]], "relaxed_in": "r²SCAN", "starting_structure": "a calculated one from the Materials Project"}, "values": {"band_gap_eV": 10.68, "gap_type": "indirect", "valence_top_at": "zone-boundary point k = (0, 0, 1.5)", "conduction_bottom_at": "Γ", "least_direct_gap_eV": 10.72, "least_direct_gap_at": "Γ", "band_gap_with_spin_orbit_eV": 10.66}, "ground_state": {"method": "r²SCAN", "program": "dft", "energy_above_hull_meV_per_atom": 0, "band_gap_eV": 9.16, "magnetic_order": "none"}, "notes_on_the_results": {"notes": ["The gap with spin–orbit coupling is HSE06's, less the 0.02 eV that the coupling takes from the gap in r²SCAN on this structure."], "on_the_method": {"known_error": "In our tests on 19 halides to which it gave over 6 eV, HSE06 was 2 eV narrower than the measured gap on average."}}, "run_times": {"this_property": ["HSE06 single point with band energies (4 atoms, 196 k-points, bands at 3 k-points): 5 s on 16 vCPUs (AMD EPYC).", "r²SCAN+SOC single point with band energies (4 atoms, 256 k-points, with a search for the band edges over many further k-points): 4 s on 4 vCPUs (AMD EPYC).", "Together these used 96 vCPU-seconds.", "Of these, the runs added for a study of the band edges with spin–orbit coupling (methods run: r²SCAN+SOC) used 16 vCPU-seconds.", "A calculation may also rest on runs that weren't added for it."]}}